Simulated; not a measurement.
{"formula": "HfNbMo2", "space_group": "Fm-3m", "property": "relaxed structure and formation energy", "method": {"name": "r²SCAN", "program": "dft", "known_error": "On alloys and other crystals with few anions or none in our tests, it missed measured formation enthalpies by 0.05 eV per atom and volumes by 1.5% on average. Its competing phases and elements may have used any of our builds. Put on one zero, their energies agreed within 0.13 meV per atom in nine of ten, but about one magnetic run in fifty ended in another state."}, "notes": ["A learned potential took the relaxation's first steps, and DFT finished it. No distortion of lower symmetry was looked for, except any that an order of spins or orbitals brings, so the crystal may be unstable against one.", "The values with spin–orbit coupling rest on a further run, with no atom moved. All the others leave it out.", "The hull is built from a list of measured and predicted phases of these elements, in the same method. Most of those were relaxed by a learned potential and then loosely by DFT, which in a few left the potential's cell as it was.", "In our tests the cohesive energies of 22 transition metals missed by 0.4 eV per atom on average, and a compound carries its elements' errors in proportion.", "The states at the Fermi level are averaged over about 0.1 eV.", "The formation energy is relative to hcp Hf, bcc Nb and bcc Mo.", "Our list of phases has no other structure of this formula, so none was compared."], "values": {"formation_energy_eV_per_atom": -0.029, "energy_above_hull_meV_per_atom": 111, "cohesive_energy_eV_per_atom": 6.04, "band_gap_eV": 0.0, "states_at_fermi_level_per_eV_per_atom": 1.11, "unenhanced_sommerfeld_coefficient_mJ_per_K2_per_mol_of_atoms": 2.62, "density_g_per_cm3": 11.1, "volume_Å3_per_atom": 17.33, "magnetic_order": "none", "formation_energy_with_spin_orbit_eV_per_atom": -0.033, "band_gap_with_spin_orbit_eV": 0.0, "states_at_fermi_level_with_spin_orbit_per_eV_per_atom": 1.14, "dimensions_of_bonding": 3, "is_polar": false, "nearest_neighbours_Å": {"Hf–Mo": 2.82, "Nb–Mo": 2.82}, "neighbours": {"Hf": "8 Mo at 2.82 Å and 6 Nb at 3.26 Å", "Nb": "8 Mo at 2.82 Å and 6 Hf at 3.26 Å", "Mo": "4 Hf at 2.82 Å, 4 Nb at 2.82 Å and 6 Mo at 3.26 Å"}, "lowest_mixture_of_other_formulas": [{"formula": "Hf2NbMo3", "space_group": "R-3m", "share_of_atoms": 0.667, "formation_energy_eV_per_atom": -0.143, "structure_is_by_analogy": true}, {"formula": "Nb5Mo4", "space_group": "P-3m1", "share_of_atoms": 0.25, "formation_energy_eV_per_atom": -0.125, "structure_is_by_analogy": true}, {"formula": "HfMo2", "space_group": "Fd-3m", "share_of_atoms": 0.083, "formation_energy_eV_per_atom": -0.166, "structure_is_from": "the Materials Project"}], "energy_above_that_mixture_meV_per_atom": 111}, "structure": {"cell": {"a": 6.521}, "sites": [["Hf", "4a", 0, 0, 0], ["Nb", "4b", 0.5, 0.5, 0.5], ["Mo", "8c", 0.25, 0.25, 0.25]], "relaxed_in": "r²SCAN", "before_relaxation": {"source": "a calculated one from the Alexandria database", "space_group": "Fm-3m", "cell": {"a": 6.548}, "sites": [["Hf", "4a", 0, 0, 0], ["Nb", "4b", 0.5, 0.5, 0.5], ["Mo", "8c", 0.25, 0.25, 0.25]]}}, "notes_on_the_results": {"notes": ["No lower state came from starting with parallel or opposed spins."]}, "run_times": {"relaxation_and_ground_state": ["The learned potential PET-MAD, first guess at the structure, which DFT may not use (4 atoms): 13 s on 4 vCPUs (AMD EPYC).", "r²SCAN single point, 15 runs: from 4 s (4 atoms, 5×5×5 k-mesh, spin-polarised) to 18 s (8 atoms, 256 k-points, spin-polarised, light settings) on 4 vCPUs, summing to 2.2 min.", "r²SCAN relaxation, 2 runs (4 atoms): 8 s (8×8×8 k-mesh, 4 steps) and 9 s (15×15×15 k-mesh, 5 steps) on 4 vCPUs.", "r²SCAN single point with band energies (4 atoms, 9×9×9 k-mesh, bands at 108 k-points): 7 s on 4 vCPUs (Intel Xeon).", "r²SCAN single point with density of states (4 atoms, 2,000 k-points): 5 s on 4 vCPUs (AMD EPYC).", "r²SCAN+SOC single point with density of states (4 atoms, 2,000 k-points): 13 s on 16 vCPUs (Intel Xeon).", "Together these used 15 vCPU-minutes."]}}